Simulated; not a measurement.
{"material": "amorphous Zn₀.₉Si₀.₁O₁.₁ on 4H-SiC", "family": "amorphous insulators on GaN and silicon carbide", "design": {"channel": "4H-SiC", "host": "Zn", "guest": "Si", "share": 0.1, "nitrogen": 0}, "what": "one periodic stack of amorphous Zn₀.₉Si₀.₁O₁.₁ and 4H-SiC(0001), with two interfaces", "formula": "Zn55C120H24O79Si126", "method": "Quenched from the melt with the learned potential PET-MAD, and partly relaxed in r²SCAN with the channel's inner planes held. The barriers use this stack's line-up, HSE06 edges for the channel, and dielectric-dependent PBE0 edges for the vibrating glass. The channel is two mirrored halves, whose backs are capped with hydrogen and face each other across a gap.", "check_against_measurements": {"summary": "Barriers for holes were compared with 18 photoemission values from three groups, mostly of simple oxides on GaN. A change of insulator within one group's values was 0.63 eV off, against 1.03 eV for predicting no change, but among the metal oxides alone it was hardly better than predicting no change. Barriers for electrons failed the same check (1.6 eV off, no better than no change), and oxynitrides, the interface's own dipole and the other properties are unchecked.", "properties": {"barrier for holes": {"bar": "missed, with an error in a change of 0.63 eV, where 0.5 was allowed and predicting no change gives 1.03", "least_change_taken_as_resolved": "0.65 eV"}}, "failed": {"barrier for electrons": "an error in a change of 1.63 eV, against a bar of 0.50 and 1.60 for predicting no change"}}, "known_limit": "Against 12 measured cases on GaN and SiC, ten of this method's conduction edges were within about 0.8 eV, as often high as low. MgO's was about 3 eV too low, and that of an oxide of Al and Ti 1.5 eV too high. So a change in the barrier for electrons between insulators was no better than predicting none.", "caveats": ["By our own rule, a cell is partly crystallised if its cations' strongest Bragg peak is over half a perfect crystal's. Glassy ones have 0.15 to 0.4 of it, and some lie between.", "The hybrid's gaps of these glasses can miss those of real films by about 2 eV either way. Silica's is 9.9 eV against a measured 8.9 (Afanas'ev and Stesmans, 2000), and MgO's barriers on GaN are 2.3 eV for holes and 0.1 for electrons, against a measured 1.2 and 2.8 (Supardan and colleagues, 2019)."], "quench_ps": 14.7, "partly_crystallised": false, "strongest_bragg_peak_of_the_cations": 0.191, "barriers_ev": {"electrons": -0.851, "holes": 1.46}, "r2scan_gap_at_one_k_point_ev": 1.731, "largest_force_left_ev_angstrom": 0.031, "structure_from_learned_potential": {"lattice_angstrom": [[9.228, 5.328, 0.0], [-9.228, 5.328, 0.0], [0.0, 0.0, 48.073]], "sites_fractional": [["Si", 0.0018, 0.5015, 0.5696], ["Si", 0.1676, 0.8336, 0.5697], ["Si", 0.9969, 0.0008, 0.5711], ["Si", 0.1672, 0.337, 0.5692], ["Si", 0.3346, 0.6684, 0.5694], ["Si", 0.3286, 0.1654, 0.5688], ["Si", 0.4987, 0.4985, 0.5704], ["Si", 0.6659, 0.8332, 0.5713], ["Si", 0.5003, 0.0048, 0.5713], ["Si", 0.6668, 0.3357, 0.57], ["Si", 0.8386, 0.6696, 0.571], ["Si", 0.8336, 0.1702, 0.571], ["C", 0.1674, 0.6672, 0.5566], ["C", 0.3338, 0.0012, 0.557], ["C", 0.1634, 0.1672, 0.5569], ["C", 0.335, 0.502, 0.5566], ["C", 0.5017, 0.8372, 0.5579], ["C", 0.4981, 0.3324, 0.557], ["C", 0.668, 0.6673, 0.5582], ["C", 0.8308, 0.0006, 0.558], ["C", 0.6667, 0.1686, 0.5575], ["C", 0.8348, 0.5019, 0.5573], ["C", 0.0012, 0.8363, 0.5573], ["C", 0.9997, 0.3345, 0.5567], ["Si", 0.1666, 0.6665, 0.5176], ["Si", 0.3337, 0.0001, 0.5177], ["Si", 0.1657, 0.1664, 0.5176], ["Si", 0.3337, 0.5003, 0.5176], ["Si", 0.5007, 0.8344, 0.5181], ["Si", 0.4997, 0.3332, 0.5177], ["Si", 0.667, 0.667, 0.5183], ["Si", 0.8326, 0.9999, 0.5183], ["Si", 0.6665, 0.1667, 0.518], ["Si", 0.8336, 0.5004, 0.5179], ["Si", 1.0, 0.8339, 0.518], ["Si", 0.9996, 0.3334, 0.5176], ["C", 0.1667, 0.5, 0.5047], ["C", 0.3333, 0.8333, 0.5047], ["C", 0.1667, 1.0, 0.5047], ["C", 0.3333, 0.3333, 0.5047], ["C", 0.5, 0.6667, 0.5047], ["C", 0.5, 0.1667, 0.5047], ["C", 0.6667, 0.5, 0.5047], ["C", 0.8333, 0.8333, 0.5047], ["C", 0.6667, 1.0, 0.5047], ["C", 0.8333, 0.3333, 0.5047], ["C", 0.0, 0.6667, 0.5047], ["C", 0.0, 0.1667, 0.5047], ["Si", 0.1667, 0.5, 0.4653], ["Si", 0.3333, 0.8333, 0.4653], ["Si", 0.1667, 1.0, 0.4653], ["Si", 0.3333, 0.3333, 0.4653], ["Si", 0.5, 0.6667, 0.4653], ["Si", 0.5, 0.1667, 0.4653], ["Si", 0.6667, 0.5, 0.4653], ["Si", 0.8333, 0.8333, 0.4653], ["Si", 0.6667, 1.0, 0.4653], ["Si", 0.8333, 0.3333, 0.4653], ["Si", 0.0, 0.6667, 0.4653], ["Si", 0.0, 0.1667, 0.4653], ["C", 0.1667, 0.6667, 0.4522], ["C", 0.3333, 0.0, 0.4522], ["C", 0.1667, 0.1667, 0.4522], ["C", 0.3333, 0.5, 0.4522], ["C", 0.5, 0.8333, 0.4522], ["C", 0.5, 0.3333, 0.4522], ["C", 0.6667, 0.6667, 0.4522], ["C", 0.8333, 0.0, 0.4522], ["C", 0.6667, 0.1667, 0.4522], ["C", 0.8333, 0.5, 0.4522], ["C", 0.0, 0.8333, 0.4522], ["C", 0.0, 0.3333, 0.4522], ["Si", 0.1667, 0.6667, 0.4129], ["Si", 0.3333, 0.0, 0.4129], ["Si", 0.1667, 0.1667, 0.4129], ["Si", 0.3333, 0.5, 0.4129], ["Si", 0.5, 0.8333, 0.4129], ["Si", 0.5, 0.3333, 0.4129], ["Si", 0.6667, 0.6667, 0.4129], ["Si", 0.8333, 0.0, 0.4129], ["Si", 0.6667, 0.1667, 0.4129], ["Si", 0.8333, 0.5, 0.4129], ["Si", 0.0, 0.8333, 0.4129], ["Si", 0.0, 0.3333, 0.4129], ["C", 1.0, 0.5, 0.3999], ["C", 0.1667, 0.8333, 0.3999], ["C", 0.0, 0.0, 0.3999], ["C", 0.1667, 0.3333, 0.3999], ["C", 0.3333, 0.6667, 0.3999], ["C", 0.3333, 0.1667, 0.3999], ["C", 0.5, 0.5, 0.3999], ["C", 0.6667, 0.8333, 0.3999], ["C", 0.5, 1.0, 0.3999], ["C", 0.6667, 0.3333, 0.3999], ["C", 0.8333, 0.6667, 0.3999], ["C", 0.8333, 0.1667, 0.3999], ["Si", 1.0, 0.5, 0.3606], ["Si", 0.1667, 0.8333, 0.3606], ["Si", 0.0, 0.0, 0.3606], ["Si", 0.1667, 0.3333, 0.3606], ["Si", 0.3333, 0.6667, 0.3606], ["Si", 0.3333, 0.1667, 0.3606], ["Si", 0.5, 0.5, 0.3606], ["Si", 0.6667, 0.8333, 0.3606], ["Si", 0.5, 1.0, 0.3606], ["Si", 0.6667, 0.3333, 0.3606], ["Si", 0.8333, 0.6667, 0.3606], ["Si", 0.8333, 0.1667, 0.3606], ["C", 0.1667, 0.6667, 0.3474], ["C", 0.3333, 0.0, 0.3474], ["C", 0.1667, 0.1667, 0.3474], ["C", 0.3333, 0.5, 0.3474], ["C", 0.5, 0.8333, 0.3474], ["C", 0.5, 0.3333, 0.3474], ["C", 0.6667, 0.6667, 0.3474], ["C", 0.8333, 0.0, 0.3474], ["C", 0.6667, 0.1667, 0.3474], ["C", 0.8333, 0.5, 0.3474], ["C", 0.0, 0.8333, 0.3474], ["C", 0.0, 0.3333, 0.3474], ["H", 0.1667, 0.6667, 0.3252], ["H", 0.3333, 0.0, 0.3252], ["H", 0.1667, 0.1667, 0.3252], ["H", 0.3333, 0.5, 0.3252], ["H", 0.5, 0.8333, 0.3252], ["H", 0.5, 0.3333, 0.3252], ["H", 0.6667, 0.6667, 0.3252], ["H", 0.8333, 0.0, 0.3252], ["H", 0.6667, 0.1667, 0.3252], ["H", 0.8333, 0.5, 0.3252], ["H", 0.0, 0.8333, 0.3252], ["H", 0.0, 0.3333, 0.3252], ["Si", 0.9986, 0.4997, 0.9993], ["Si", 0.1663, 0.8351, 0.0011], ["Si", 0.0031, 0.0004, 0.0011], ["Si", 0.1634, 0.3317, 0.999], ["Si", 0.3375, 0.6714, 0.0012], ["Si", 0.3328, 0.1662, 0.0004], ["Si", 0.4961, 0.4995, 0.9982], ["Si", 0.667, 0.8344, 0.0012], ["Si", 0.5008, 0.0002, 0.0012], ["Si", 0.669, 0.3363, 0.9984], ["Si", 0.8324, 0.6646, 0.9996], ["Si", 0.8334, 0.1688, 0.9995], ["C", 0.1673, 0.668, 0.0121], ["C", 0.3336, 0.0003, 0.0135], ["C", 0.1674, 0.1683, 0.0134], ["C", 0.3309, 0.4999, 0.0122], ["C", 0.5018, 0.8352, 0.0149], ["C", 0.4999, 0.3343, 0.0117], ["C", 0.665, 0.6652, 0.0122], ["C", 0.8359, 0.0016, 0.0124], ["C", 0.6668, 0.1683, 0.0126], ["C", 0.8339, 0.5004, 0.0133], ["C", 0.999, 0.8325, 0.0135], ["C", 0.9999, 0.3344, 0.0128], ["Si", 0.1664, 0.6667, 0.0522], ["Si", 0.3334, 0.0001, 0.0527], ["Si", 0.1668, 0.1673, 0.0525], ["Si", 0.3329, 0.4997, 0.052], ["Si", 0.5003, 0.8336, 0.0532], ["Si", 0.5003, 0.3338, 0.0517], ["Si", 0.6661, 0.6658, 0.052], ["Si", 0.834, 0.0005, 0.0523], ["Si", 0.667, 0.1675, 0.0521], ["Si", 0.8332, 0.4997, 0.0522], ["Si", 0.9995, 0.8329, 0.0527], ["Si", 0.9999, 0.3336, 0.0521], ["C", 0.1667, 0.5, 0.0654], ["C", 0.3333, 0.8333, 0.0654], ["C", 0.1667, 1.0, 0.0654], ["C", 0.3333, 0.3333, 0.0654], ["C", 0.5, 0.6667, 0.0654], ["C", 0.5, 0.1667, 0.0654], ["C", 0.6667, 0.5, 0.0654], ["C", 0.8333, 0.8333, 0.0654], ["C", 0.6667, 1.0, 0.0654], ["C", 0.8333, 0.3333, 0.0654], ["C", 0.0, 0.6667, 0.0654], ["C", 0.0, 0.1667, 0.0654], ["Si", 0.1667, 0.5, 0.1048], ["Si", 0.3333, 0.8333, 0.1048], ["Si", 0.1667, 1.0, 0.1048], ["Si", 0.3333, 0.3333, 0.1048], ["Si", 0.5, 0.6667, 0.1048], ["Si", 0.5, 0.1667, 0.1048], ["Si", 0.6667, 0.5, 0.1048], ["Si", 0.8333, 0.8333, 0.1048], ["Si", 0.6667, 1.0, 0.1048], ["Si", 0.8333, 0.3333, 0.1048], ["Si", 0.0, 0.6667, 0.1048], ["Si", 0.0, 0.1667, 0.1048], ["C", 0.1667, 0.6667, 0.1179], ["C", 0.3333, 0.0, 0.1179], ["C", 0.1667, 0.1667, 0.1179], ["C", 0.3333, 0.5, 0.1179], ["C", 0.5, 0.8333, 0.1179], ["C", 0.5, 0.3333, 0.1179], ["C", 0.6667, 0.6667, 0.1179], ["C", 0.8333, 0.0, 0.1179], ["C", 0.6667, 0.1667, 0.1179], ["C", 0.8333, 0.5, 0.1179], ["C", 0.0, 0.8333, 0.1179], ["C", 0.0, 0.3333, 0.1179], ["Si", 0.1667, 0.6667, 0.1571], ["Si", 0.3333, 0.0, 0.1571], ["Si", 0.1667, 0.1667, 0.1571], ["Si", 0.3333, 0.5, 0.1571], ["Si", 0.5, 0.8333, 0.1571], ["Si", 0.5, 0.3333, 0.1571], ["Si", 0.6667, 0.6667, 0.1571], ["Si", 0.8333, 0.0, 0.1571], ["Si", 0.6667, 0.1667, 0.1571], ["Si", 0.8333, 0.5, 0.1571], ["Si", 0.0, 0.8333, 0.1571], ["Si", 0.0, 0.3333, 0.1571], ["C", 1.0, 0.5, 0.1701], ["C", 0.1667, 0.8333, 0.1701], ["C", 0.0, 0.0, 0.1701], ["C", 0.1667, 0.3333, 0.1701], ["C", 0.3333, 0.6667, 0.1701], ["C", 0.3333, 0.1667, 0.1701], ["C", 0.5, 0.5, 0.1701], ["C", 0.6667, 0.8333, 0.1701], ["C", 0.5, 1.0, 0.1701], ["C", 0.6667, 0.3333, 0.1701], ["C", 0.8333, 0.6667, 0.1701], ["C", 0.8333, 0.1667, 0.1701], ["Si", 1.0, 0.5, 0.2095], ["Si", 0.1667, 0.8333, 0.2095], ["Si", 0.0, 0.0, 0.2095], ["Si", 0.1667, 0.3333, 0.2095], ["Si", 0.3333, 0.6667, 0.2095], ["Si", 0.3333, 0.1667, 0.2095], ["Si", 0.5, 0.5, 0.2095], ["Si", 0.6667, 0.8333, 0.2095], ["Si", 0.5, 1.0, 0.2095], ["Si", 0.6667, 0.3333, 0.2095], ["Si", 0.8333, 0.6667, 0.2095], ["Si", 0.8333, 0.1667, 0.2095], ["C", 0.1667, 0.6667, 0.2226], ["C", 0.3333, 0.0, 0.2226], ["C", 0.1667, 0.1667, 0.2226], ["C", 0.3333, 0.5, 0.2226], ["C", 0.5, 0.8333, 0.2226], ["C", 0.5, 0.3333, 0.2226], ["C", 0.6667, 0.6667, 0.2226], ["C", 0.8333, 0.0, 0.2226], ["C", 0.6667, 0.1667, 0.2226], ["C", 0.8333, 0.5, 0.2226], ["C", 0.0, 0.8333, 0.2226], ["C", 0.0, 0.3333, 0.2226], ["H", 0.1667, 0.6667, 0.2449], ["H", 0.3333, 0.0, 0.2449], ["H", 0.1667, 0.1667, 0.2449], ["H", 0.3333, 0.5, 0.2449], ["H", 0.5, 0.8333, 0.2449], ["H", 0.5, 0.3333, 0.2449], ["H", 0.6667, 0.6667, 0.2449], ["H", 0.8333, 0.0, 0.2449], ["H", 0.6667, 0.1667, 0.2449], ["H", 0.8333, 0.5, 0.2449], ["H", 0.0, 0.8333, 0.2449], ["H", 0.0, 0.3333, 0.2449], ["O", 0.7799, 0.6882, 0.7986], ["Si", 0.3773, 0.5959, 0.7892], ["Zn", 0.9893, 0.161, 0.9444], ["O", 0.311, 0.139, 0.9664], ["Zn", 0.101, 0.4191, 0.7503], ["Zn", 0.1617, 0.8483, 0.8972], ["Zn", 0.361, 0.1653, 0.694], ["O", 0.4356, 0.1777, 0.6541], ["O", 0.4682, 0.5552, 0.8123], ["Zn", 0.5749, 0.0751, 0.6524], ["O", 0.6784, 0.3468, 0.9648], ["Zn", 0.5659, 0.9427, 0.7893], ["O", 0.3747, 0.0071, 0.7126], ["O", 0.2718, 0.1139, 0.7711], ["O", 0.9753, 0.5511, 0.657], ["O", 0.6659, 0.3391, 0.604], ["Si", 0.6055, 0.9191, 0.8492], ["Zn", 0.83, 0.3316, 0.9442], ["O", 0.6974, 0.6748, 0.9138], ["Zn", 0.2656, 0.8592, 0.6848], ["Zn", 0.441, 0.163, 0.7923], ["Zn", 0.4193, 0.06, 0.8525], ["O", 0.3645, 0.6947, 0.9668], ["O", 0.5006, 0.4902, 0.6046], ["Zn", 0.0765, 0.5057, 0.8944], ["Zn", 0.2613, 0.7632, 0.8385], ["Zn", 0.4932, 0.3196, 0.6224], ["Zn", 0.6008, 0.5059, 0.7884], ["O", 0.5562, 0.7289, 0.7028], ["O", 0.0264, 0.0049, 0.9663], ["O", 0.4573, 0.0142, 0.769], ["O", 0.6637, 0.4096, 0.9082], ["Zn", 0.5148, 0.3791, 0.883], ["Zn", 0.3078, 0.9931, 0.6276], ["Zn", 0.6521, 0.5193, 0.9417], ["O", 0.8074, 0.8911, 0.7436], ["O", 0.5985, 0.5245, 0.7486], ["O", 0.6763, 0.3134, 0.746], ["O", 0.1428, 0.6622, 0.7028], ["Zn", 0.0185, 0.7035, 0.6292], ["O", 0.6933, 0.0546, 0.8702], ["O", 0.0394, 0.2246, 0.739], ["Zn", 0.8355, 0.3532, 0.6246], ["O", 0.8357, 0.1816, 0.6049], ["Zn", 0.0615, 0.9902, 0.6672], ["O", 0.0549, 0.8322, 0.7472], ["O", 0.849, 0.6762, 0.6052], ["Zn", 0.8149, 0.2129, 0.6868], ["Zn", 0.9973, 0.6387, 0.7333], ["Si", 0.082, 0.5353, 0.6787], ["O", 0.9986, 0.5031, 0.9652], ["Zn", 0.7165, 0.9159, 0.6935], ["Zn", 0.7034, 0.3909, 0.8361], ["O", 0.4834, 0.4978, 0.9641], ["Zn", 0.2097, 0.2121, 0.8477], ["Zn", 0.0747, 0.5812, 0.7983], ["Zn", 0.6651, 0.7005, 0.8316], ["O", 0.4918, 0.0039, 0.606], ["Zn", 0.7852, 0.3321, 0.782], ["O", 0.8055, 0.5541, 0.7142], ["Zn", 0.3144, 0.4957, 0.9442], ["O", 0.8338, 0.6631, 0.9658], ["O", 0.6064, 0.3378, 0.8006], ["O", 0.0548, 0.1614, 0.6557], ["O", 0.7359, 0.0277, 0.6602], ["Si", 0.1703, 0.0014, 0.9523], ["O", 0.8878, 0.4598, 0.8161], ["O", 0.1688, 0.9952, 0.9199], ["O", 0.0185, 0.181, 0.8474], ["Zn", 0.409, 0.6965, 0.6791], ["O", 0.1724, 0.3453, 0.6033], ["O", 0.257, 0.5617, 0.9142], ["Zn", 0.8334, 0.0875, 0.7505], ["O", 0.3182, 0.8834, 0.8751], ["O", 0.7753, 0.1324, 0.7861], ["O", 0.5006, 0.7401, 0.7722], ["O", 0.5362, 0.3466, 0.7045], ["O", 0.2728, 0.6407, 0.8058], ["O", 0.0027, 0.6581, 0.9055], ["O", 0.1586, 0.324, 0.9648], ["O", 0.9952, 0.5057, 0.7613], ["O", 0.8987, 0.0465, 0.9135], ["Zn", 0.5646, 0.1017, 0.7341], ["O", 0.3379, 0.6676, 0.6034], ["O", 0.6614, 0.5599, 0.6564], ["Zn", 0.8047, 0.6127, 0.8916], ["O", 0.6597, 0.825, 0.6066], ["O", 0.8802, 0.8712, 0.6877], ["O", 0.4955, 0.9779, 0.9671], ["O", 0.8379, 0.1742, 0.9658], ["O", 0.1723, 0.8318, 0.6034], ["O", 0.2972, 0.11, 0.8305], ["O", 0.2004, 0.5903, 0.8616], ["Si", 0.6521, 0.4329, 0.7294], ["Zn", 0.4888, 0.8308, 0.6228], ["Zn", 0.8929, 0.8462, 0.775], ["O", 0.5761, 0.2488, 0.8625], ["O", 0.0121, 0.3744, 0.6937], ["Zn", 0.8639, 0.0524, 0.6302], ["O", 0.158, 0.8496, 0.9661], ["Zn", 0.9072, 0.6593, 0.824], ["O", 0.1099, 0.7824, 0.8164], ["Zn", 0.1629, 0.1835, 0.6225], ["O", 0.0078, 0.5034, 0.6041], ["Zn", 0.6724, 0.6545, 0.6224], ["Zn", 0.7353, 0.862, 0.9165], ["O", 0.2278, 0.5548, 0.6621], ["O", 0.5319, 0.8494, 0.9214], ["O", 0.8973, 0.3257, 0.9059], ["Zn", 0.9928, 0.9377, 0.7227], ["Zn", 0.7855, 0.6697, 0.6851], ["Zn", 0.377, 0.7398, 0.8933], ["O", 0.1623, 0.1073, 0.7036], ["Zn", 0.6313, 0.3777, 0.6685], ["Zn", 0.2676, 0.9597, 0.7483], ["Zn", 0.9889, 0.658, 0.9452], ["Zn", 0.7144, 0.2616, 0.8888], ["Zn", 0.3448, 0.5386, 0.8545], ["O", 0.7203, 0.0815, 0.7173], ["O", 0.2758, 0.4523, 0.7699], ["O", 0.75, 0.5923, 0.8522], ["Zn", 0.1494, 0.9755, 0.8049], ["O", 0.4898, 0.9415, 0.8293], ["O", 0.1491, 0.8824, 0.656], ["O", 0.6514, 0.8426, 0.9672], ["O", 0.424, 0.8673, 0.659], ["O", 0.993, 0.0106, 0.6052], ["Zn", 0.1807, 0.5078, 0.6228], ["O", 0.0117, 0.038, 0.7924], ["Zn", 0.8935, 0.0928, 0.8151], ["O", 0.3172, 0.1619, 0.6035], ["O", 0.7171, 0.9056, 0.8272], ["O", 0.7288, 0.2761, 0.6591], ["Si", 0.5089, 0.8438, 0.9539], ["Zn", 0.0894, 0.2385, 0.6961], ["Zn", 0.1601, 0.2008, 0.7658], ["O", 0.5199, 0.7556, 0.8631], ["Zn", 0.604, 0.7138, 0.7409], ["Zn", 0.9042, 0.1408, 0.88], ["O", 0.3575, 0.3778, 0.8672]]}, "structure_after_r2scan": {"lattice_angstrom": [[9.228, 5.328, 0.0], [-9.228, 5.328, 0.0], [0.0, 0.0, 48.073]], "sites_fractional": [["Si", 0.0013, 0.4995, 0.5689], ["Si", 0.1671, 0.8315, 0.5693], ["Si", 0.9968, 0.9979, 0.5706], ["Si", 0.1663, 0.3343, 0.5692], ["Si", 0.333, 0.6653, 0.5694], ["Si", 0.3289, 0.164, 0.569], ["Si", 0.4977, 0.4956, 0.5703], ["Si", 0.6661, 0.8303, 0.5712], ["Si", 0.4999, 0.0014, 0.5714], ["Si", 0.6669, 0.3333, 0.5702], ["Si", 0.8386, 0.6668, 0.571], ["Si", 0.8336, 0.1677, 0.5708], ["C", 0.1672, 0.6656, 0.5562], ["C", 0.334, 0.9998, 0.5571], ["C", 0.1637, 0.1653, 0.5569], ["C", 0.3341, 0.4995, 0.5566], ["C", 0.5011, 0.8342, 0.558], ["C", 0.4983, 0.3304, 0.557], ["C", 0.6677, 0.6647, 0.5583], ["C", 0.8307, 0.9983, 0.5579], ["C", 0.6663, 0.1662, 0.5576], ["C", 0.8339, 0.4995, 0.5571], ["C", 0.0007, 0.8337, 0.5571], ["C", 0.9994, 0.3322, 0.5565], ["Si", 0.1666, 0.6663, 0.5174], ["Si", 0.3338, 0.0, 0.5178], ["Si", 0.1658, 0.1662, 0.5177], ["Si", 0.3335, 0.4999, 0.5176], ["Si", 0.5006, 0.8339, 0.5182], ["Si", 0.4997, 0.3327, 0.5178], ["Si", 0.667, 0.6664, 0.5183], ["Si", 0.8325, 0.9995, 0.5182], ["Si", 0.6664, 0.1663, 0.5181], ["Si", 0.8334, 0.5, 0.5178], ["Si", 0.9998, 0.8333, 0.5179], ["Si", 0.9996, 0.3329, 0.5176], ["C", 0.1667, 0.5, 0.5047], ["C", 0.3333, 0.8333, 0.5047], ["C", 0.1667, 1.0, 0.5047], ["C", 0.3333, 0.3333, 0.5047], ["C", 0.5, 0.6667, 0.5047], ["C", 0.5, 0.1667, 0.5047], ["C", 0.6667, 0.5, 0.5047], ["C", 0.8333, 0.8333, 0.5047], ["C", 0.6667, 1.0, 0.5047], ["C", 0.8333, 0.3333, 0.5047], ["C", 0.0, 0.6667, 0.5047], ["C", 0.0, 0.1667, 0.5047], ["Si", 0.1667, 0.5, 0.4653], ["Si", 0.3333, 0.8333, 0.4653], ["Si", 0.1667, 1.0, 0.4653], ["Si", 0.3333, 0.3333, 0.4653], ["Si", 0.5, 0.6667, 0.4653], ["Si", 0.5, 0.1667, 0.4653], ["Si", 0.6667, 0.5, 0.4653], ["Si", 0.8333, 0.8333, 0.4653], ["Si", 0.6667, 1.0, 0.4653], ["Si", 0.8333, 0.3333, 0.4653], ["Si", 0.0, 0.6667, 0.4653], ["Si", 0.0, 0.1667, 0.4653], ["C", 0.1667, 0.6667, 0.4522], ["C", 0.3333, 0.0, 0.4522], ["C", 0.1667, 0.1667, 0.4522], ["C", 0.3333, 0.5, 0.4522], ["C", 0.5, 0.8333, 0.4522], ["C", 0.5, 0.3333, 0.4522], ["C", 0.6667, 0.6667, 0.4522], ["C", 0.8333, 0.0, 0.4522], ["C", 0.6667, 0.1667, 0.4522], ["C", 0.8333, 0.5, 0.4522], ["C", 0.0, 0.8333, 0.4522], ["C", 0.0, 0.3333, 0.4522], ["Si", 0.1667, 0.6667, 0.4129], ["Si", 0.3333, 0.0, 0.4129], ["Si", 0.1667, 0.1667, 0.4129], ["Si", 0.3333, 0.5, 0.4129], ["Si", 0.5, 0.8333, 0.4129], ["Si", 0.5, 0.3333, 0.4129], ["Si", 0.6667, 0.6667, 0.4129], ["Si", 0.8333, 0.0, 0.4129], ["Si", 0.6667, 0.1667, 0.4129], ["Si", 0.8333, 0.5, 0.4129], ["Si", 0.0, 0.8333, 0.4129], ["Si", 0.0, 0.3333, 0.4129], ["C", 1.0, 0.5, 0.3999], ["C", 0.1667, 0.8333, 0.3999], ["C", 0.0, 0.0, 0.3999], ["C", 0.1667, 0.3333, 0.3999], ["C", 0.3333, 0.6667, 0.3999], ["C", 0.3333, 0.1667, 0.3999], ["C", 0.5, 0.5, 0.3999], ["C", 0.6667, 0.8333, 0.3999], ["C", 0.5, 1.0, 0.3999], ["C", 0.6667, 0.3333, 0.3999], ["C", 0.8333, 0.6667, 0.3999], ["C", 0.8333, 0.1667, 0.3999], ["Si", 1.0, 0.5, 0.3606], ["Si", 0.1667, 0.8333, 0.3606], ["Si", 0.0, 0.0, 0.3606], ["Si", 0.1667, 0.3333, 0.3606], ["Si", 0.3333, 0.6667, 0.3606], ["Si", 0.3333, 0.1667, 0.3606], ["Si", 0.5, 0.5, 0.3606], ["Si", 0.6667, 0.8333, 0.3606], ["Si", 0.5, 1.0, 0.3606], ["Si", 0.6667, 0.3333, 0.3606], ["Si", 0.8333, 0.6667, 0.3606], ["Si", 0.8333, 0.1667, 0.3606], ["C", 0.1667, 0.6667, 0.3474], ["C", 0.3333, 0.0, 0.3474], ["C", 0.1667, 0.1667, 0.3474], ["C", 0.3333, 0.5, 0.3474], ["C", 0.5, 0.8333, 0.3474], ["C", 0.5, 0.3333, 0.3474], ["C", 0.6667, 0.6667, 0.3474], ["C", 0.8333, 0.0, 0.3474], ["C", 0.6667, 0.1667, 0.3474], ["C", 0.8333, 0.5, 0.3474], ["C", 0.0, 0.8333, 0.3474], ["C", 0.0, 0.3333, 0.3474], ["H", 0.1667, 0.6667, 0.3252], ["H", 0.3333, 0.0, 0.3252], ["H", 0.1667, 0.1667, 0.3252], ["H", 0.3333, 0.5, 0.3252], ["H", 0.5, 0.8333, 0.3252], ["H", 0.5, 0.3333, 0.3252], ["H", 0.6667, 0.6667, 0.3252], ["H", 0.8333, 0.0, 0.3252], ["H", 0.6667, 0.1667, 0.3252], ["H", 0.8333, 0.5, 0.3252], ["H", 0.0, 0.8333, 0.3252], ["H", 0.0, 0.3333, 0.3252], ["Si", 0.999, 0.5004, 0.9994], ["Si", 0.1661, 0.8351, 0.0011], ["Si", 0.0031, 0.0002, 0.0008], ["Si", 0.1634, 0.3319, 0.9988], ["Si", 0.3366, 0.6706, 0.001], ["Si", 0.3324, 0.1659, 0.0001], ["Si", 0.4961, 0.4992, 0.9982], ["Si", 0.6673, 0.8339, 0.0013], ["Si", 0.5004, 0.0002, 0.0012], ["Si", 0.6679, 0.3361, 0.9987], ["Si", 0.8318, 0.6647, 0.9997], ["Si", 0.8331, 0.1678, 0.9997], ["C", 0.1676, 0.6683, 0.0121], ["C", 0.3336, 0.0004, 0.0134], ["C", 0.1673, 0.1684, 0.0132], ["C", 0.3308, 0.4999, 0.012], ["C", 0.5014, 0.8345, 0.0146], ["C", 0.4991, 0.3339, 0.0117], ["C", 0.6647, 0.6651, 0.0123], ["C", 0.8357, 0.0008, 0.0124], ["C", 0.6664, 0.1679, 0.0126], ["C", 0.8337, 0.5003, 0.0133], ["C", 0.9989, 0.8325, 0.0134], ["C", 0.9997, 0.3342, 0.0128], ["Si", 0.1666, 0.6668, 0.0522], ["Si", 0.3334, 0.0001, 0.0526], ["Si", 0.1668, 0.1674, 0.0523], ["Si", 0.3327, 0.4996, 0.0519], ["Si", 0.5001, 0.8333, 0.0531], ["Si", 0.4999, 0.3335, 0.0517], ["Si", 0.666, 0.6657, 0.052], ["Si", 0.8341, 0.0003, 0.0523], ["Si", 0.6668, 0.1673, 0.0521], ["Si", 0.8332, 0.4997, 0.0522], ["Si", 0.9994, 0.8329, 0.0526], ["Si", 0.9999, 0.3335, 0.052], ["C", 0.1667, 0.5, 0.0654], ["C", 0.3333, 0.8333, 0.0654], ["C", 0.1667, 1.0, 0.0654], ["C", 0.3333, 0.3333, 0.0654], ["C", 0.5, 0.6667, 0.0654], ["C", 0.5, 0.1667, 0.0654], ["C", 0.6667, 0.5, 0.0654], ["C", 0.8333, 0.8333, 0.0654], ["C", 0.6667, 1.0, 0.0654], ["C", 0.8333, 0.3333, 0.0654], ["C", 0.0, 0.6667, 0.0654], ["C", 0.0, 0.1667, 0.0654], ["Si", 0.1667, 0.5, 0.1048], ["Si", 0.3333, 0.8333, 0.1048], ["Si", 0.1667, 1.0, 0.1048], ["Si", 0.3333, 0.3333, 0.1048], ["Si", 0.5, 0.6667, 0.1048], ["Si", 0.5, 0.1667, 0.1048], ["Si", 0.6667, 0.5, 0.1048], ["Si", 0.8333, 0.8333, 0.1048], ["Si", 0.6667, 1.0, 0.1048], ["Si", 0.8333, 0.3333, 0.1048], ["Si", 0.0, 0.6667, 0.1048], ["Si", 0.0, 0.1667, 0.1048], ["C", 0.1667, 0.6667, 0.1179], ["C", 0.3333, 0.0, 0.1179], ["C", 0.1667, 0.1667, 0.1179], ["C", 0.3333, 0.5, 0.1179], ["C", 0.5, 0.8333, 0.1179], ["C", 0.5, 0.3333, 0.1179], ["C", 0.6667, 0.6667, 0.1179], ["C", 0.8333, 0.0, 0.1179], ["C", 0.6667, 0.1667, 0.1179], ["C", 0.8333, 0.5, 0.1179], ["C", 0.0, 0.8333, 0.1179], ["C", 0.0, 0.3333, 0.1179], ["Si", 0.1667, 0.6667, 0.1571], ["Si", 0.3333, 0.0, 0.1571], ["Si", 0.1667, 0.1667, 0.1571], ["Si", 0.3333, 0.5, 0.1571], ["Si", 0.5, 0.8333, 0.1571], ["Si", 0.5, 0.3333, 0.1571], ["Si", 0.6667, 0.6667, 0.1571], ["Si", 0.8333, 0.0, 0.1571], ["Si", 0.6667, 0.1667, 0.1571], ["Si", 0.8333, 0.5, 0.1571], ["Si", 0.0, 0.8333, 0.1571], ["Si", 0.0, 0.3333, 0.1571], ["C", 1.0, 0.5, 0.1701], ["C", 0.1667, 0.8333, 0.1701], ["C", 0.0, 0.0, 0.1701], ["C", 0.1667, 0.3333, 0.1701], ["C", 0.3333, 0.6667, 0.1701], ["C", 0.3333, 0.1667, 0.1701], ["C", 0.5, 0.5, 0.1701], ["C", 0.6667, 0.8333, 0.1701], ["C", 0.5, 1.0, 0.1701], ["C", 0.6667, 0.3333, 0.1701], ["C", 0.8333, 0.6667, 0.1701], ["C", 0.8333, 0.1667, 0.1701], ["Si", 1.0, 0.5, 0.2095], ["Si", 0.1667, 0.8333, 0.2095], ["Si", 0.0, 0.0, 0.2095], ["Si", 0.1667, 0.3333, 0.2095], ["Si", 0.3333, 0.6667, 0.2095], ["Si", 0.3333, 0.1667, 0.2095], ["Si", 0.5, 0.5, 0.2095], ["Si", 0.6667, 0.8333, 0.2095], ["Si", 0.5, 1.0, 0.2095], ["Si", 0.6667, 0.3333, 0.2095], ["Si", 0.8333, 0.6667, 0.2095], ["Si", 0.8333, 0.1667, 0.2095], ["C", 0.1667, 0.6667, 0.2226], ["C", 0.3333, 0.0, 0.2226], ["C", 0.1667, 0.1667, 0.2226], ["C", 0.3333, 0.5, 0.2226], ["C", 0.5, 0.8333, 0.2226], ["C", 0.5, 0.3333, 0.2226], ["C", 0.6667, 0.6667, 0.2226], ["C", 0.8333, 0.0, 0.2226], ["C", 0.6667, 0.1667, 0.2226], ["C", 0.8333, 0.5, 0.2226], ["C", 0.0, 0.8333, 0.2226], ["C", 0.0, 0.3333, 0.2226], ["H", 0.1667, 0.6667, 0.2449], ["H", 0.3333, 0.0, 0.2449], ["H", 0.1667, 0.1667, 0.2449], ["H", 0.3333, 0.5, 0.2449], ["H", 0.5, 0.8333, 0.2449], ["H", 0.5, 0.3333, 0.2449], ["H", 0.6667, 0.6667, 0.2449], ["H", 0.8333, 0.0, 0.2449], ["H", 0.6667, 0.1667, 0.2449], ["H", 0.8333, 0.5, 0.2449], ["H", 0.0, 0.8333, 0.2449], ["H", 0.0, 0.3333, 0.2449], ["O", 0.7791, 0.6545, 0.797], ["Si", 0.3694, 0.5605, 0.7882], ["Zn", 0.9902, 0.1667, 0.9439], ["O", 0.311, 0.1387, 0.9661], ["Zn", 0.0896, 0.3872, 0.748], ["Zn", 0.1604, 0.8444, 0.897], ["Zn", 0.3581, 0.1378, 0.6926], ["O", 0.4338, 0.1536, 0.6531], ["O", 0.4683, 0.5191, 0.8084], ["Zn", 0.5721, 0.0638, 0.6514], ["O", 0.6748, 0.346, 0.965], ["Zn", 0.5538, 0.9074, 0.7885], ["O", 0.3726, 0.9805, 0.7117], ["O", 0.2669, 0.0847, 0.7705], ["O", 0.9904, 0.524, 0.6549], ["O", 0.6674, 0.3357, 0.6043], ["Si", 0.5948, 0.8816, 0.848], ["Zn", 0.8292, 0.3315, 0.9465], ["O", 0.7027, 0.6746, 0.9142], ["Zn", 0.2655, 0.8329, 0.6835], ["Zn", 0.4363, 0.1316, 0.7915], ["Zn", 0.4248, 0.0373, 0.852], ["O", 0.363, 0.6927, 0.9661], ["O", 0.4986, 0.485, 0.6045], ["Zn", 0.065, 0.5043, 0.8957], ["Zn", 0.2563, 0.7294, 0.8383], ["Zn", 0.4955, 0.3154, 0.6231], ["Zn", 0.5989, 0.4702, 0.787], ["O", 0.5722, 0.7014, 0.7008], ["O", 0.0269, 0.0048, 0.9659], ["O", 0.4511, 0.9837, 0.7678], ["O", 0.6548, 0.4037, 0.9081], ["Zn", 0.5062, 0.3556, 0.8818], ["Zn", 0.3026, 0.9858, 0.6268], ["Zn", 0.6515, 0.5163, 0.9419], ["O", 0.8032, 0.8614, 0.7435], ["O", 0.5905, 0.496, 0.7476], ["O", 0.6719, 0.2882, 0.7445], ["O", 0.1419, 0.6378, 0.7022], ["Zn", 0.0207, 0.6861, 0.6282], ["O", 0.6903, 0.0173, 0.8683], ["O", 0.0344, 0.1922, 0.7384], ["Zn", 0.8374, 0.3449, 0.6244], ["O", 0.8364, 0.1758, 0.6049], ["Zn", 0.0549, 0.9634, 0.6661], ["O", 0.0479, 0.8018, 0.7456], ["O", 0.8495, 0.6701, 0.6053], ["Zn", 0.8159, 0.1976, 0.686], ["Zn", 0.9857, 0.6078, 0.7309], ["Si", 0.0899, 0.5104, 0.6786], ["O", 0.0001, 0.5056, 0.9653], ["Zn", 0.7177, 0.9061, 0.6924], ["Zn", 0.7038, 0.3598, 0.8357], ["O", 0.4841, 0.4971, 0.9641], ["Zn", 0.2067, 0.184, 0.8458], ["Zn", 0.0725, 0.5528, 0.7969], ["Zn", 0.6518, 0.659, 0.8289], ["O", 0.4913, 0.9964, 0.6062], ["Zn", 0.7809, 0.3026, 0.781], ["O", 0.7916, 0.5307, 0.7119], ["Zn", 0.318, 0.4951, 0.944], ["O", 0.8314, 0.6628, 0.9659], ["O", 0.6041, 0.3033, 0.8003], ["O", 0.0516, 0.1393, 0.6558], ["O", 0.7333, 0.0167, 0.6592], ["Si", 0.1702, 0.0008, 0.9522], ["O", 0.8847, 0.4312, 0.8147], ["O", 0.169, 0.9918, 0.9196], ["O", 0.0116, 0.1415, 0.8454], ["Zn", 0.42, 0.6716, 0.6777], ["O", 0.1688, 0.3392, 0.6034], ["O", 0.2683, 0.5473, 0.9102], ["Zn", 0.8292, 0.057, 0.75], ["O", 0.3116, 0.8624, 0.875], ["O", 0.7672, 0.0997, 0.7853], ["O", 0.4866, 0.7071, 0.7705], ["O", 0.5267, 0.3219, 0.7034], ["O", 0.2682, 0.6081, 0.8054], ["O", 0.9994, 0.6552, 0.906], ["O", 0.1591, 0.327, 0.9643], ["O", 0.9889, 0.4784, 0.7597], ["O", 0.9002, 0.0451, 0.9138], ["Zn", 0.5598, 0.0747, 0.7333], ["O", 0.3339, 0.6625, 0.6034], ["O", 0.6405, 0.537, 0.6556], ["Zn", 0.7972, 0.6043, 0.8908], ["O", 0.6622, 0.8211, 0.6065], ["O", 0.8722, 0.8514, 0.6864], ["O", 0.4958, 0.9777, 0.9671], ["O", 0.8365, 0.1708, 0.9659], ["O", 0.171, 0.8278, 0.6029], ["O", 0.2989, 0.0837, 0.83], ["O", 0.162, 0.5531, 0.8605], ["Si", 0.644, 0.4059, 0.7282], ["Zn", 0.4895, 0.8222, 0.6225], ["Zn", 0.8952, 0.8129, 0.7736], ["O", 0.5783, 0.2268, 0.8638], ["O", 0.0153, 0.3514, 0.6945], ["Zn", 0.8583, 0.0369, 0.6288], ["O", 0.1581, 0.8491, 0.966], ["Zn", 0.9051, 0.6302, 0.8234], ["O", 0.1078, 0.754, 0.8157], ["Zn", 0.1595, 0.1772, 0.6223], ["O", 0.0069, 0.501, 0.6032], ["Zn", 0.6724, 0.6449, 0.622], ["Zn", 0.739, 0.86, 0.9188], ["O", 0.2366, 0.5271, 0.6629], ["O", 0.5348, 0.8509, 0.9219], ["O", 0.8945, 0.3266, 0.9089], ["Zn", 0.9861, 0.908, 0.7211], ["Zn", 0.7305, 0.6498, 0.688], ["Zn", 0.3874, 0.7466, 0.8943], ["O", 0.1591, 0.0762, 0.7027], ["Zn", 0.6429, 0.3722, 0.6693], ["Zn", 0.2613, 0.9318, 0.7469], ["Zn", 0.9866, 0.66, 0.9458], ["Zn", 0.7171, 0.267, 0.8918], ["Zn", 0.3003, 0.4962, 0.8683], ["O", 0.7203, 0.0615, 0.7166], ["O", 0.2623, 0.4173, 0.7689], ["O", 0.7456, 0.5647, 0.8515], ["Zn", 0.148, 0.9473, 0.8046], ["O", 0.4815, 0.9112, 0.8286], ["O", 0.1468, 0.8583, 0.6556], ["O", 0.6513, 0.8408, 0.9672], ["O", 0.4298, 0.8437, 0.66], ["O", 0.9925, 0.0041, 0.6047], ["Zn", 0.1782, 0.5025, 0.6229], ["O", 0.0075, 0.0048, 0.7917], ["Zn", 0.8813, 0.0519, 0.8135], ["O", 0.3181, 0.1608, 0.6038], ["O", 0.7001, 0.862, 0.8254], ["O", 0.7302, 0.2651, 0.6593], ["Si", 0.5094, 0.8437, 0.9543], ["Zn", 0.0863, 0.208, 0.6959], ["Zn", 0.1585, 0.1774, 0.7663], ["O", 0.4983, 0.7234, 0.8631], ["Zn", 0.6032, 0.6893, 0.7414], ["Zn", 0.8962, 0.1014, 0.8772], ["O", 0.3417, 0.3458, 0.868]]}, "definitions": "The barrier for holes is the channel's valence edge less the insulator's, and that for electrons is the insulator's conduction edge less the channel's. By our own rule, the glass's valence edge passes over one filled level for every 20 anions, which in oxides usually puts it 0.2 to 0.7 eV under the highest, and with nitrogen can put it further. Its conduction edge passes over up to as many empty levels that are spread over fewer than ten atoms.", "run_times": ["r²SCAN and HSE06 on the channel's crystal (8 atoms): 8 s on 16 vCPUs (Intel Xeon).", "melt, quench and vibrations of the glass with PET-MAD, 6 runs (137 atoms): 2,350 to 3,089 s each on 4 vCPUs (AMD EPYC).", "r²SCAN relaxation of the glass in the DFT code, 6 runs (137 atoms): 147 to 1,502 s each on 16 vCPUs (AMD EPYC, Intel Xeon).", "levels of the glass in the DFT code, once with HSE06 and twice with dielectric-dependent PBE0, 6 runs (137 atoms): 474 to 1,198 s each on 16 vCPUs (AMD EPYC, Intel Xeon).", "melt and quench of the insulator on the channel with PET-MAD, 10 runs (308 atoms): 936 to 1,914 s each on 16 vCPUs (AMD EPYC, Intel Xeon).", "r²SCAN relaxation of the stack in the DFT code, 10 runs (404 atoms): 224 to 579 s each on 16 vCPUs (AMD EPYC, Intel Xeon)."]}